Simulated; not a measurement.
{"material": "amorphous SiO₂/largely crystalline HfO₂ with an oxide layer of 75% Tc and 25% Na", "family": "dipole layers between amorphous silica and largely crystalline hafnia", "design": {"dopant": "Na", "codopant": "Tc", "share": 75}, "added_cations_1e14_per_cm2": {"Na": 1.81, "Tc": 5.44}, "method": "Learned potentials made this structure. NEP89 quenched the two films, and PET-MAD relaxed them, and then, with every mass set to 25 u, melted the middle of the stack at 5000 K, held it at 3200 K for 4.5 ps, cooled it to 1400 K in 9 ps and then to 100 K, and relaxed it. r²SCAN at 500 eV (PAW, Γ point, dipole correction) then relaxed it for up to 12 steps, towards 0.12 eV/Å. Atoms tagged 0 stayed where the potentials put them, and those tagged 2 moved as one body. The undoped stacks' and crystalline oxides' values were calculated beforehand in the DFT code, with the same PAW files. A threshold shift is the vacuum step of a blank, which is the same stack with a layer of HfO₂, less this stack's. In trials with Tc alone, no chain of bonds joined the silica to the hafnia in 8 of 11 cells. The shift of such a cell is that of two separate faces with the oxide between them, and not of a bonded gate stack.", "check_against_measurements": "This method missed its check: for six elements, differences between mean shifts were 0.32 V off, where 0.25 was allowed and predicting no change gives 0.44. That supports a large change's direction, and not its size. The other quantities are unchecked. No measured shift was compared for Na. No measured shift was compared for Tc.", "limits": "There is no silicon channel, gate metal or fixed charge, and the layer was put at the interface by hand. The potentials have no explicit long-range electrostatics. PET-MAD's energies favour large dipoles more than r²SCAN's do, so it probably exaggerates differences between layers. The slab's free faces can set its gap. The melt's height is fixed by an assumed volume for each oxide, which the added thickness mostly repeats.", "note": "This is one small glass. Its step scatters from glass to glass by 0.6 to 1.2 V, depending on the layer, so only the mean of many is a prediction. A state's shares are as the DFT code divides it among the atoms, and another division would give other shares.", "zero_of_the_shifts": "The blank only adds HfO₂ to HfO₂, which should shift nothing, yet its vacuum step lies 0.26 ± 0.05 V from that of the stack with no layer, for an unknown cause. So the zero of these shifts is unsure by about that much, and those from the blank were mostly more negative than the measured ones.", "r2SCAN": {"vacuum_step_hafnia_less_silica_eV": -0.19, "slab_gap_eV": 0.51, "highest_filled_state_shares": {"O": 0.96, "Si": 0.0, "Hf": 0.04, "Tc": 0.0, "Na": 0.0}, "lowest_empty_state_shares": {"O": 0.47, "Si": 0.02, "Hf": 0.0, "Tc": 0.51, "Na": 0.0}, "threshold_shift_V": -1.238, "largest_force_left_eV_per_angstrom": 0.101, "dopants": {"Na": {"effective_coordination_number": 4.06, "oxygen_bond_angstrom": 2.42, "share_of_its_oxygens_on_Si": 0.0, "share_of_its_oxygens_on_Hf": 0.43}, "Tc": {"effective_coordination_number": 3.92, "oxygen_bond_angstrom": 1.73, "share_of_its_oxygens_on_Si": 0.15, "share_of_its_oxygens_on_Hf": 0.38}}, "Si_O_Si_bridges": 45, "oxygens_on_one_Si": 6, "O_O_bonds": 0}, "structure_from_the_learned_potentials": {"cell_angstrom": [10.5, 10.5, 31.0], "elements": "O Si Si Si O O O Si O O O Si Si O Si O Si Si Si O Si O O Si O O O Si Si O O O O O Si O O Si O O Si O O O O Si O O Si O O O O Si O Si O O O Si Si O O Si O O O O O O O O O O O O O O O Hf O O O Hf O O O Hf O O Hf O Hf O O O O Hf O O O Hf O O Hf O O Hf Hf Hf O O O Hf O Hf O O O O O Hf Hf Hf Hf O O O Hf Hf O O Hf O O O Hf Hf Hf O Hf O O O O O O O Tc Tc O O O O Tc Tc O O Na O O O O O O Tc O Tc O O O Na O O", "tags": "001111000001101110010001101001100011101001111100110101001111100011011110122121111112121212212111211222211221211221212212121221111222122211212221111111111111111111111111111111", "positions_angstrom": [[3.377, 3.662, 5.767], [4.443, 4.417, 6.75], [7.245, 6.677, 8.87], [1.621, 2.889, 11.946], [9.44, 5.976, 10.96], [3.857, 7.598, 10.916], [4.053, 10.207, 8.215], [3.452, 9.07, 7.212], [10.32, 10.194, 5.58], [0.429, 7.787, 6.863], [9.6, 4.135, 7.078], [1.046, 0.181, 11.629], [4.798, 0.508, 9.444], [0.727, 4.237, 5.123], [7.984, 5.406, 11.389], [10.488, 2.96, 11.9], [3.657, 9.074, 11.637], [1.226, 7.245, 8.212], [0.24, 4.218, 8.197], [6.899, 5.992, 10.318], [5.361, 7.169, 6.695], [0.87, 9.965, 8.035], [9.397, 2.346, 5.089], [9.645, 7.466, 10.31], [0.676, 0.818, 10.129], [4.699, 8.564, 6.308], [1.871, 0.128, 18.305], [9.644, 3.925, 5.491], [10.428, 0.563, 8.71], [2.04, 9.396, 11.644], [8.626, 1.818, 10.043], [4.219, 6.012, 6.628], [7.773, 5.666, 7.722], [6.551, 6.678, 5.703], [9.368, 3.041, 10.741], [1.967, 1.348, 12.261], [10.176, 3.748, 9.566], [0.819, 9.331, 6.535], [2.119, 3.642, 13.292], [2.749, 7.837, 8.05], [1.814, 3.294, 5.969], [8.471, 7.664, 9.2], [3.305, 0.052, 16.018], [6.76, 6.824, 20.297], [4.271, 4.767, 14.464], [4.094, 6.208, 11.686], [6.019, 4.172, 6.358], [0.948, 5.666, 8.308], [7.857, 0.413, 9.836], [6.407, 0.492, 9.138], [9.992, 1.498, 7.457], [5.31, 6.419, 12.804], [1.41, 1.772, 5.559], [3.806, 3.585, 9.831], [2.364, 9.515, 6.084], [7.235, 5.285, 6.213], [4.432, 10.175, 10.757], [2.331, 3.4, 10.556], [0.573, 7.743, 9.63], [8.762, 9.623, 12.324], [2.757, 4.982, 13.884], [4.112, 3.984, 8.275], [5.928, 7.349, 8.223], [10.37, 1.303, 5.875], [8.073, 3.822, 11.248], [7.828, 9.22, 13.576], [1.483, 3.366, 7.567], [9.03, 10.202, 8.979], [4.427, 2.067, 9.811], [7.678, 10.281, 11.305], [4.333, 4.895, 10.721], [8.346, 4.826, 5.096], [8.524, 1.612, 22.17], [3.335, 5.384, 24.093], [10.333, 0.133, 24.09], [8.568, 9.184, 21.568], [6.833, 7.911, 23.903], [5.101, 4.028, 22.0], [5.042, 9.27, 21.983], [3.291, 8.146, 21.743], [5.062, 6.746, 22.254], [6.76, 6.622, 15.138], [6.13, 2.053, 19.84], [10.334, 3.91, 25.479], [0.265, 1.767, 20.159], [8.582, 2.616, 25.85], [8.563, 6.793, 22.27], [1.584, 1.246, 24.373], [8.506, 1.012, 19.159], [5.083, 7.868, 25.858], [3.335, 3.908, 25.476], [5.801, 3.507, 12.643], [5.086, 1.245, 24.373], [6.726, 4.003, 15.093], [10.254, 4.395, 20.238], [0.576, 3.363, 16.761], [3.332, 2.657, 23.889], [6.913, 2.861, 21.802], [5.186, 1.47, 22.202], [1.588, 5.056, 25.91], [3.334, 0.13, 24.087], [8.584, 6.502, 24.39], [1.583, 2.616, 25.843], [1.882, 5.457, 15.204], [1.544, 5.475, 20.539], [8.584, 10.312, 25.907], [10.335, 5.386, 24.097], [6.75, 8.158, 21.787], [10.333, 9.165, 25.485], [1.594, 0.369, 20.526], [5.491, 2.341, 17.271], [5.084, 2.615, 25.845], [10.326, 2.661, 23.892], [6.045, 8.37, 14.018], [5.084, 5.055, 25.908], [10.363, 8.156, 21.78], [10.325, 7.912, 23.904], [8.581, 7.869, 25.865], [3.199, 3.796, 17.04], [6.833, 2.659, 23.89], [8.559, 4.132, 22.082], [8.583, 1.249, 24.375], [8.605, 5.552, 20.648], [5.086, 6.497, 24.386], [6.835, 3.908, 25.478], [3.295, 4.33, 20.241], [1.581, 6.746, 22.208], [10.308, 6.857, 20.291], [4.922, 0.26, 20.531], [3.334, 9.164, 25.482], [6.836, 5.384, 24.095], [1.585, 10.311, 25.904], [10.288, 2.863, 21.71], [5.083, 10.311, 25.904], [1.581, 7.869, 25.857], [8.586, 5.057, 25.911], [5.026, 5.49, 20.604], [3.296, 2.952, 21.778], [6.834, 9.163, 25.484], [1.618, 1.498, 22.285], [1.584, 6.498, 24.387], [6.835, 0.131, 24.09], [3.332, 7.909, 23.901], [8.024, 6.25, 17.679], [8.37, 8.976, 18.297], [1.454, 5.535, 18.225], [3.365, 6.779, 20.274], [9.31, 5.172, 15.476], [8.556, 9.913, 19.68], [6.253, 3.298, 18.455], [6.944, 4.307, 20.228], [6.753, 9.756, 20.235], [2.772, 6.02, 12.654], [5.356, 4.821, 18.399], [1.732, 4.558, 16.827], [3.311, 9.967, 17.583], [3.314, 1.56, 20.324], [3.319, 9.532, 20.2], [5.478, 7.271, 17.315], [4.842, 0.002, 18.312], [9.406, 8.333, 11.619], [5.713, 8.992, 15.73], [7.793, 3.47, 17.828], [9.264, 7.849, 15.818], [3.262, 8.265, 17.496], [8.36, 6.451, 16.012], [1.539, 4.04, 21.998], [6.044, 4.726, 13.744], [7.586, 5.546, 12.96], [10.138, 0.027, 12.469], [10.318, 9.633, 20.073], [6.496, 0.283, 16.66], [4.425, 9.031, 13.054], [1.53, 9.296, 21.93]]}, "structure_after_r2SCAN": {"cell_angstrom": [10.5, 10.5, 31.0], "elements": "O Si Si Si O O O Si O O O Si Si O Si O Si Si Si O Si O O Si O O O Si Si O O O O O Si O O Si O O Si O O O O Si O O Si O O O O Si O Si O O O Si Si O O Si O O O O O O O O O O O O O O O Hf O O O Hf O O O Hf O O Hf O Hf O O O O Hf O O O Hf O O Hf O O Hf Hf Hf O O O Hf O Hf O O O O O Hf Hf Hf Hf O O O Hf Hf O O Hf O O O Hf Hf Hf O Hf O O O O O O O Tc Tc O O O O Tc Tc O O Na O O O O O O Tc O Tc O O O Na O O", "tags": "001111000001101110010001101001100011101001111100110101001111100011011110122121111112121212212111211222211221211221212212121221111222122211212221111111111111111111111111111111", "positions_angstrom": [[3.377, 3.662, 5.767], [4.443, 4.417, 6.75], [7.249, 6.679, 8.864], [1.687, 2.849, 11.936], [9.475, 5.994, 10.918], [3.805, 7.575, 10.869], [4.053, 10.207, 8.215], [3.452, 9.07, 7.212], [10.32, 10.194, 5.58], [0.429, 7.787, 6.863], [9.6, 4.135, 7.078], [1.022, 0.168, 11.604], [4.798, 0.503, 9.441], [0.727, 4.237, 5.123], [8.026, 5.446, 11.385], [10.56, 2.985, 11.915], [3.595, 9.052, 11.585], [1.226, 7.245, 8.212], [0.24, 4.218, 8.197], [6.927, 5.965, 10.298], [5.361, 7.169, 6.695], [0.87, 9.965, 8.035], [9.397, 2.346, 5.089], [9.642, 7.493, 10.294], [0.663, 0.844, 10.121], [4.699, 8.564, 6.308], [1.09, 0.768, 17.822], [9.644, 3.925, 5.491], [10.428, 0.563, 8.71], [1.978, 9.361, 11.562], [8.593, 1.836, 10.148], [4.219, 6.012, 6.628], [7.773, 5.666, 7.722], [6.551, 6.678, 5.703], [9.405, 3.051, 10.786], [1.982, 1.297, 12.234], [10.163, 3.724, 9.556], [0.819, 9.331, 6.535], [2.309, 3.551, 13.251], [2.749, 7.837, 8.05], [1.814, 3.294, 5.969], [8.459, 7.689, 9.191], [2.59, 0.634, 15.549], [5.84, 7.56, 19.787], [4.337, 4.824, 14.466], [4.08, 6.203, 11.661], [6.019, 4.172, 6.358], [0.948, 5.666, 8.308], [7.847, 0.439, 9.856], [6.405, 0.501, 9.141], [9.992, 1.498, 7.457], [5.311, 6.458, 12.738], [1.41, 1.772, 5.559], [3.821, 3.575, 9.824], [2.364, 9.515, 6.084], [7.235, 5.285, 6.213], [4.403, 10.157, 10.737], [2.346, 3.368, 10.529], [0.566, 7.767, 9.611], [8.738, 9.628, 12.321], [2.803, 4.94, 13.873], [4.112, 3.984, 8.275], [5.928, 7.349, 8.223], [10.37, 1.303, 5.875], [8.154, 3.862, 11.354], [7.805, 9.259, 13.571], [1.483, 3.366, 7.567], [9.022, 10.24, 8.997], [4.446, 2.061, 9.806], [7.644, 10.249, 11.291], [4.337, 4.88, 10.718], [8.346, 4.826, 5.096], [7.683, 2.255, 21.721], [2.499, 6.045, 23.65], [9.498, 0.794, 23.647], [7.762, 9.844, 21.093], [5.998, 8.572, 23.46], [4.278, 4.694, 21.614], [4.208, 9.937, 21.554], [2.461, 8.806, 21.297], [4.243, 7.412, 21.811], [6.68, 6.836, 15.139], [5.336, 2.711, 19.413], [9.499, 4.571, 25.036], [-0.605, 2.371, 19.71], [7.747, 3.277, 25.407], [7.718, 7.452, 21.78], [0.748, 1.908, 23.93], [7.651, 1.563, 18.583], [4.248, 8.53, 25.415], [2.499, 4.57, 25.033], [5.906, 3.605, 12.669], [4.25, 1.907, 23.93], [6.885, 4.206, 15.052], [9.456, 5.028, 19.81], [-0.051, 3.446, 16.383], [2.497, 3.318, 23.446], [6.094, 3.538, 21.384], [4.331, 2.141, 21.758], [0.752, 5.717, 25.467], [2.498, 0.792, 23.644], [7.748, 7.163, 23.947], [0.748, 3.277, 25.4], [1.816, 5.34, 15.109], [0.746, 6.099, 20.138], [7.749, 10.974, 25.464], [9.499, 6.047, 23.654], [5.911, 8.823, 21.34], [9.497, 9.827, 25.042], [0.78, 1.036, 20.065], [5.036, 2.946, 16.742], [4.248, 3.276, 25.402], [9.491, 3.322, 23.449], [5.962, 8.536, 14.022], [4.249, 5.716, 25.465], [9.55, 8.786, 21.342], [9.489, 8.574, 23.461], [7.746, 8.531, 25.422], [2.435, 3.63, 17.279], [5.997, 3.32, 23.447], [7.755, 4.774, 21.614], [7.748, 1.91, 23.932], [7.82, 6.194, 20.154], [4.251, 7.159, 23.943], [6.0, 4.569, 25.035], [2.506, 4.968, 19.832], [0.755, 7.411, 21.784], [9.548, 7.5, 19.848], [4.1, 0.924, 20.103], [2.498, 9.825, 25.039], [6.0, 6.045, 23.652], [0.75, 10.972, 25.461], [9.459, 3.496, 21.269], [4.247, 10.972, 25.462], [0.746, 8.531, 25.414], [7.75, 5.718, 25.468], [4.206, 6.128, 20.2], [2.489, 3.591, 21.356], [5.999, 9.825, 25.041], [0.789, 2.15, 21.825], [0.749, 7.16, 23.944], [5.999, 0.792, 23.647], [2.496, 8.57, 23.458], [7.73, 6.677, 17.848], [7.445, 9.463, 17.929], [0.751, 5.723, 17.827], [2.526, 7.424, 19.847], [9.241, 5.688, 15.699], [7.742, 10.515, 19.223], [5.565, 3.924, 18.031], [6.077, 5.018, 19.845], [5.916, 10.418, 19.796], [2.785, 5.989, 12.651], [4.622, 5.398, 17.9], [1.179, 4.531, 16.664], [2.549, 10.606, 17.141], [2.486, 2.215, 19.873], [2.517, 10.186, 19.742], [5.141, 8.346, 17.642], [4.07, 0.676, 17.871], [9.383, 8.336, 11.615], [5.576, 9.345, 15.613], [7.181, 4.152, 17.658], [8.965, 8.334, 16.025], [2.574, 8.911, 17.096], [8.169, 6.88, 16.196], [0.726, 4.688, 21.576], [6.089, 4.859, 13.737], [7.614, 5.693, 12.942], [10.111, 0.039, 12.436], [9.496, 10.25, 19.526], [6.01, 0.827, 16.494], [4.304, 9.024, 13.019], [0.688, 9.958, 21.448]]}, "run_times": ["melt and quench of 2 cells with the learned potential PET-MAD, 64 runs (174 atoms): 2,402 to 5,936 s each on 4 vCPUs (AMD EPYC, Intel Xeon).", "r²SCAN relaxation, 128 runs (174 atoms): 200 to 1,229 s each on 16 vCPUs (AMD EPYC, Intel Xeon).", "HSE06 single point, 3 runs (174 atoms): 1,116 to 1,695 s each on 16 vCPUs (Intel Xeon)."]}